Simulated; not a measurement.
{"formula": "Ca3Al2As4", "space_group": "C2/c", "property": "point defect", "of": {"defect": "Ca vacancy", "site": ["Ca", "8f", 0.1214, 0.372, 0.9758]}, "method": {"name": "HSE06 supercell at one k-point, with the atoms held where r²SCAN left them after a search in PBEsol, and corrected for its size", "program": "VASP 6.6.1, with our DFT code for the band gap and the permittivities, and pydefect 0.10.1 for the correction", "known_error": "This sort of defect wasn't checked systematically, but donors' levels deeper than 0.1 eV were 0.3 eV from measured ones on average, and anion vacancies' 0.5 eV."}, "notes": ["At a charge of 0 or above, the vacancy's holes can bond the anions around it in many ways. So further starting structures brought those anions together, or moved one towards the empty site. The most promising new structures, if any, were also relaxed in r²SCAN, and count where it finds them clearly lower. A still lower one isn't ruled out.", "A shallow level's depth isn't the hybrid's own, since the model takes its mass and permittivity from the study in r²SCAN.", "The remaining notes are on the crystal's structure and ground state.", "The gap in r²SCAN is typically 20 to 30% too narrow, by our tests."], "caution": "Some of these results are doubtful; see the notes after them.", "values": {"host_band_gap_eV": 1.73, "stable_charges": [0, -1, -2], "transition_levels": [{"charges": "0/-1", "above_valence_band_eV": 0.01, "below_conduction_band_eV": 1.72, "kind": "shallow acceptor"}, {"charges": "-1/-2", "above_valence_band_eV": 0.06, "below_conduction_band_eV": 1.67, "kind": "shallow acceptor"}]}, "structure": {"cell": {"a": 12.982, "b": 10.108, "c": 6.636, "beta": 90.79}, "sites": [["Ca", "4e", 0, 0.0988, 0.25], ["Ca", "8f", 0.1214, 0.372, 0.9758], ["Al", "8f", 0.2038, 0.1241, 0.5891], ["As", "8f", 0.1115, 0.3294, 0.4763], ["As", "8f", 0.1544, 0.088, 0.9381]], "relaxed_in": "r²SCAN", "starting_structure": "a calculated one from the Materials Project"}, "ground_state": {"method": "r²SCAN", "program": "our DFT code", "energy_above_hull_meV_per_atom": 0, "magnetic_order": "none"}, "notes_on_the_results": {"notes": ["Charges from +2 to −2 were calculated, in a supercell of 54 atoms whose images lie 10.1 Å apart. There, at one mean-value k-point, away from Γ, VASP relaxed 35 defect structures with PBEsol, and then, with r²SCAN, the best at each charge that the defect held. A relaxation stops, often at its first step in the second functional, once it is predicted to gain under 4 meV more in the first or 8 meV in the second, and that gain is counted. One that runs out of steps may have up to 50 meV left. The size correction (after Kumagai and Oba) uses a static permittivity of 14 to 24 by axis. Of two sites it is on the one that is lowest at a charge of −2, by 0.20 eV in PBEsol. Its other charges were started only there, and on another site its levels may differ.", "VASP then ran HSE06 on three of the defect's structures and on the perfect cell, with the atoms held. Those are the states that were stable in r²SCAN or might become so, and the hybrid hasn't tested any other charge. The valence-band top is the perfect cell's highest level, moved by r²SCAN's step from its k-point to the true top, and the gap of 1.7 eV is HSE06's by our DFT code.", "As the Fermi level rises through the gap, the defect's charge goes from 0 to −1, then −2. (0/−1) is shallow: no deeper state of its hole was found, and a hydrogen-like model with a calculated band mass of 0.33 free-electron masses binds it by roughly 0.015 eV. (−1/−2) is shallow: no deeper state of its hole was found, and a hydrogen-like model with a calculated band mass of 0.33 free-electron masses binds it by roughly 0.06 eV. No positive state was found to be stable in the gap.", "Counting from the valence-band top, the study from r²SCAN's energies, in the same gap, has (0/−1) shallow, about 0.015 eV from the valence-band top by a hydrogen-like model; (−1/−2) shallow, about 0.06 eV from the valence-band top by a hydrogen-like model.", "At a charge of −2, its 6 nearest As (at first 2.91 to 3.35 Å away) move by up to 0.2 Å outwards and 0.1 Å inwards, and its nearest Al (at first 3.44 Å away) moves about 0.05 Å inwards.", "In HSE06 some of the charge is in a band at a charge of −1, so that state is left out.", "These further numbers aren't settled. A state at a charge of −1 isn't counted, since some of the charge is in a band. If it is counted, then by HSE06's own states, at 0, −1 and −2, (−1/−2) lies 0.01 eV above the valence-band top. The energy of so spread a hole depends on the cell. At its one k-point, the perfect crystal's highest filled level lies 0.36 eV below the valence-band top, and the hole gains up to 0.10 eV by exchange with itself.", "Another form of this crystal is 4 meV per atom lower, so this one may be unstable to a distortion that this supercell can't hold."]}, "run_times": {"this_property": ["Our DFT code, r²SCAN single point (18 atoms, 24 k-points): 9 s on 4 vCPUs (AMD EPYC).", "Our DFT code, HSE06 single point with band energies (18 atoms, 36 k-points, bands at 1 k-point): 2.3 min on 32 vCPUs (AMD EPYC).", "Our DFT code, r²SCAN single point with band energies (18 atoms, 50 k-points, bands at 4 k-points): 15 s on 4 vCPUs (AMD EPYC).", "Our DFT code, r²SCAN DFPT Γ-point phonons, permittivity and Born charges with their ground state (18 atoms, 54 k-points, further k-points of its own for the field's response): 3.0 min on 16 vCPUs (AMD EPYC).", "pydefect, finite-size charge corrections, 24 runs: 2 to 3 s each on 4 vCPUs, summing to 53 s.", "Its runs, timed or not, include those on the perfect crystal, and the semilocal search for the defect's structures."]}}